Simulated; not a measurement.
{"title": "H₂O breaking the last Si–Si back bond of (*Si)SiHCl₂, on Si(111), with one H on each top Si atom", "sort": "cleavage of the last back bond", "process": "chemical etching, by neutral molecules or atoms in a vacuum, with no ions, light or solvent", "equation": "(*Si)SiHCl₂ + H₂O(g) → *SiH + SiHCl₂(OH)(g)", "notation": "A star marks an atom that is bound to the rest of the solid, a dot a dangling bond, and (g) one molecule or atom in the gas.", "surface": "Si(111), with one H on each top Si atom. In place of one H, a further Si atom with H, Cl and Cl was bound to the surface.", "molecules": ["H₂O, water"], "series": [{"series": "A molecule breaks one of a surface atom's bonds (the proton's relay: none; the surface: Si(111), with one H on each top Si atom; the site: 1; the bond: to *Si (a back bond); the atom's end groups: HCl₂; the atom's bonds to the solid: 1; the added atom: Si)", "what_changes": "the etchant", "here": "H₂O"}, {"series": "A molecule breaks one of a surface atom's bonds (the etchant: H₂O; the proton's relay: none; the surface: Si(111), with one H on each top Si atom; the site: 1; the bond: to *Si (a back bond); the atom's bonds to the solid: 1; the added atom: Si)", "what_changes": "the atom's end groups", "here": "HCl₂"}], "method": {"slab": "The slab was cut from the bulk crystal, with 3 bilayers and an H-capped back. The lowest bilayer and its H are held. For this record DFT relaxed all but the 27 held atoms of the slab's 75 (Si₅₅H₁₈Cl₂), in a periodic cell of 11.53 by 11.53 Å at 120° (1.15 nm²) that is 27.5 Å high. The cell's sides and the held atoms' places were set beforehand, with our DFT code, another plane-wave PAW code.", "dft": "Plane-wave PAW DFT in VASP 6.6.1, with a cutoff of 500 eV, a 2×2 mesh of k-points shifted from Γ by 0.5 and 0.5 of a step, Gaussian smearing of 0.01 eV and a dipole correction. Each gas is one molecule in a box, at the same cutoff. The PAW datasets are VASP's Cl_h, H_GW, O_GW_new and Si, whose projectors are applied in real space on slabs. Structures were converged on r²SCAN+rVV10's own forces, to 0.03 eV/Å unless a doubt says otherwise, by our optimiser, in which a learned potential only chooses the next point. Each energy is then a single point from a fresh start, with its total moment held at a whole number. Where a closed shell on a slab had orbitals that polarise easily, or a narrow gap, a start with opposed moments was tried too, and a triplet if that won, if the gap was narrow or, in r²SCAN+rVV10, if one atom had filled and empty levels close together. A molecule with a small gap was tried at other total moments. Other methods began from r²SCAN+rVV10's moments, and on a slab kept an open shell's total. The lowest state is given, and that search can miss a lower one. The values in HSE06-D3(BJ), rev-vdW-DF2 and RPBE are such single points on r²SCAN+rVV10's structures, and not those methods' own minima or saddles. RPBE has no dispersion term, so can put a state that dispersion binds, as it does a large adsorbed molecule, far too high. Short launches in RPBE start each run, seed its spins, and print the charges of r²SCAN+rVV10's orbitals, which they then hold still. Their energies and forces, of which VASP can warn, aren't used. HSE06's exact exchange is on VASP's coarser grid (PRECFOCK = Fast), which by an estimate puts about 1% of such cases off by 0.02 to 0.05 eV, or over 10% of a small value.", "search": "Paths were searched with the potential PET-MAD (PET-MAD-S 1.6, learned from r²SCAN without spin), with D3(BJ) added. From 1 choice of reacting atoms it relaxed 112 poses with the bonds half made, tried to climb from 16 of them to saddles, and drove the bonds from 10 other starts, and found 26 paths, repeats included. 6 of the lowest paths were then tried in DFT. The record gives one that runs downhill from the gas if there is one, and otherwise the lowest, preferring those without side reactions. Each saddle has a negative curvature in DFT, and was followed down on both sides. A lower path, or another reaction altogether, may exist. Any barrier between the gas and the path's start wasn't searched for in DFT. Beside those counts, a second search from 40 new starts, with another learned potential, offered DFT two further paths. The path that is given came from it. The lowest product was also sought by a second search, from new starts.", "clusters": "A value “on a cluster” is the slab's in HSE06-D3(BJ), plus the named method's less HSE06-D3(BJ)'s on H12Cl2OSi5, which is cut from each structure around the reacting atoms, with H on its 9 cut bonds. A gas is its own cluster. Those runs are PySCF's, all-electron and scalar-relativistic (X2C), with density fitting and no counterpoise correction. The functionals are in x2c-TZVPPall with added diffuse functions, and the VV10 and rVV10 terms are evaluated on densities that were converged without them. CCSD(T) is on restricted Hartree–Fock orbitals in x2c-TZVPPall, with a frozen core, and without the empty natural orbitals that MP2 and HSE06 hardly fill. MP2 adds those orbitals and the step to x2c-QZVPPall with diffuse functions, without extrapolating. Whatever the cluster leaves out, such as most of a molecule's binding by dispersion, stays the hybrid's. As a test of the cut, the change from r²SCAN+rVV10 to HSE06-D3(BJ) in the barrier differs by 0.01 eV between cluster and slab, or 0% of that value. In six steps of deposition, ωB97M-V's values on a cluster lay a mean 0.07 eV (6%) from its values on the whole slab in our DFT code, mostly binding more, and 0.19 eV (25%) for one adsorption.", "zero_point_terms": "They are harmonic, from the vibrations of 11 atoms at and around the reacting bonds, with all the others held. DFT's are from central differences of 0.03 Å, which soften the turning of an X–H, so that a free H₂'s or HF's reads up to about 200i cm⁻¹. "}, "known_errors": ["Where 17 saddles from the same search were set against experiments, mostly for small molecules on silicon and metals, r²SCAN+rVV10's energy from the gas was off by 0.38 eV on average (70% of their mean size), and too low in 16. Against seven measured activation energies of eliminations from silanes, halodisilanes and germanes in the gas, r²SCAN+rVV10 with zero-point terms was off by 0.18 eV on average (8%), and missed our mark on the changes between like reactions (0.28 eV off, or about 100% of their mean size). On those molecules ωB97M-V (7%) and CCSD(T) (5%) met our marks. The highest step of one atom's removal didn't predict the measured activation energies of eight whole etches of Si and SiO₂, and missed our mark. Three of those, all by halogens or their atoms, had a stage for which no path to a stable product was found, and the other five were off by 0.8 eV on average (about 80%). These checks, and any counts of repeated searches, are from calculations in our DFT code, another code. The quickest 26 of 28 steps that were searched afresh in both codes had the same sort of outcome, though in one a search found only a part of the path. Their r²SCAN+rVV10 barriers and other energies differed by a mean 0.018 eV (under 2%), and by at most 0.05 eV but for two reaction energies (0.13 and 0.28 eV), whose searches probably found different products. The other 2 weren't compared.", "In a random 44 steps with a whole barrier, a harder search from another seed moved that by a mean 0.04 eV (3%), and lowered no highest saddle by over 0.05 eV, but in two it found only a barrier 0.3 or 0.5 eV (5 or 48%) higher. Of eight with a partial or stray path, it lowered one by 1.05 eV (75% of those barriers' mean). Of 11 with no barrier, it gave a saddle in one. ", "Energies are electronic ones, extrapolated to no smearing, with no zero-point, thermal or entropy terms and no spin–orbit coupling. They hold for this slab and coverage, and the slab's size wasn't varied for this case."], "reacting_bonds": {"mechanism_searched": "The reacting Si atom gains OH, and the Si atom from which it parts gains H.", "site_and_mechanism": "directly", "bonds_to_form": ["Si72–O76", "Si46–H77"], "bonds_to_break": ["O76–H77", "Si72–Si46"]}, "outcome": "One saddle was found on the path.", "values": [{"quantity": "barrier", "definition": "The energy of the saddle less that of the path's start.", "eV": {"r²SCAN+rVV10": 1.45, "CCSD(T) on a cluster": 1.7, "HSE06-D3(BJ)": 1.54, "rev-vdW-DF2": 1.44, "RPBE": 1.45, "ωB97M-V on a cluster": 1.59}, "agreement": "The slab's 3 methods with dispersion span 0.10 eV, or 7% of r²SCAN+rVV10's value.", "zero_point_term_to_add_eV": {"r²SCAN+rVV10": -0.04}}, {"quantity": "saddle's energy from the gas", "definition": "The energy of the saddle less that of the reactants apart. It's negative where the saddle lies below the gas's level.", "eV": {"r²SCAN+rVV10": 1.23, "CCSD(T) on a cluster": 1.53, "HSE06-D3(BJ)": 1.35, "rev-vdW-DF2": 1.25, "RPBE": 1.5, "ωB97M-V on a cluster": 1.41}, "agreement": "The slab's 3 methods with dispersion agree on the sign, and span 0.12 eV, or 10% of r²SCAN+rVV10's value. RPBE, without dispersion, has the same sign as r²SCAN+rVV10.", "zero_point_term_to_add_eV": {"r²SCAN+rVV10": -0.01}}, {"quantity": "reverse barrier", "definition": "The energy of the saddle less that of the path's end.", "eV": {"r²SCAN+rVV10": 2.18, "CCSD(T) on a cluster": 2.43, "HSE06-D3(BJ)": 2.06, "rev-vdW-DF2": 2.04, "RPBE": 2.32, "ωB97M-V on a cluster": 2.34}, "agreement": "The slab's 3 methods with dispersion span 0.14 eV, or 6% of r²SCAN+rVV10's value.", "zero_point_term_to_add_eV": {"r²SCAN+rVV10": 0.0}}, {"quantity": "largest rise", "definition": "Each method's own largest rise from one state to a later one, between the reactants and the products, among the states that it calculated. In r²SCAN+rVV10 it's from the path's start to the saddle.", "eV": {"r²SCAN+rVV10": 1.45, "CCSD(T) on a cluster": 1.7, "HSE06-D3(BJ)": 1.54, "rev-vdW-DF2": 1.44, "RPBE": 1.5, "ωB97M-V on a cluster": 1.59}, "agreement": "The slab's 3 methods with dispersion span 0.10 eV, or 7% of r²SCAN+rVV10's value.", "zero_point_term_to_add_eV": {"r²SCAN+rVV10": -0.04}}, {"quantity": "adsorption energy", "definition": "The energy of the path's start less that of the reactants apart. It's negative where the gas binds, before it reacts. Only places near the reacting sites were searched.", "eV": {"r²SCAN+rVV10": -0.22, "CCSD(T) on a cluster": -0.17, "HSE06-D3(BJ)": -0.19, "rev-vdW-DF2": -0.2, "RPBE": 0.05, "ωB97M-V on a cluster": -0.18}, "agreement": "The slab's 3 methods with dispersion agree on the sign, and span 0.03 eV, or 14% of r²SCAN+rVV10's value. RPBE, without dispersion, has the opposite sign to r²SCAN+rVV10.", "zero_point_term_to_add_eV": {"r²SCAN+rVV10": 0.03}}, {"quantity": "reaction energy", "definition": "The energy of the products apart less that of the reactants apart. It's negative where the step releases energy. The surface after was relaxed from this path's end, and may not be in its lowest form.", "eV": {"r²SCAN+rVV10": -0.76, "CCSD(T) on a cluster": -0.65, "HSE06-D3(BJ)": -0.43, "rev-vdW-DF2": -0.59, "RPBE": -1.03, "ωB97M-V on a cluster": -0.68}, "agreement": "The slab's 3 methods with dispersion agree on the sign, and span 0.33 eV, or 43% of r²SCAN+rVV10's value. RPBE, without dispersion, has the same sign as r²SCAN+rVV10.", "zero_point_term_to_add_eV": {"r²SCAN+rVV10": -0.01}}, {"quantity": "reaction energy before anything leaves", "definition": "The energy of the path's end less that of the reactants apart.", "eV": {"r²SCAN+rVV10": -0.96, "CCSD(T) on a cluster": -0.9, "HSE06-D3(BJ)": -0.71, "rev-vdW-DF2": -0.79, "RPBE": -0.82, "ωB97M-V on a cluster": -0.94}, "agreement": "The slab's 3 methods with dispersion agree on the sign, and span 0.25 eV, or 26% of r²SCAN+rVV10's value. RPBE, without dispersion, has the same sign as r²SCAN+rVV10.", "zero_point_term_to_add_eV": {"r²SCAN+rVV10": -0.01}}, {"quantity": "desorption energy of what leaves", "definition": "The energy of the products apart less that of the path's end. It includes the surface's relaxation afterwards, and no barrier to it was searched for.", "eV": {"r²SCAN+rVV10": 0.19, "CCSD(T) on a cluster": 0.25, "HSE06-D3(BJ)": 0.28, "rev-vdW-DF2": 0.2, "RPBE": -0.21, "ωB97M-V on a cluster": 0.26}, "agreement": "The slab's 3 methods with dispersion agree on the sign, and span 0.09 eV, or 47% of r²SCAN+rVV10's value. RPBE, without dispersion, has the opposite sign to r²SCAN+rVV10.", "zero_point_term_to_add_eV": {"r²SCAN+rVV10": 0.0}}], "rate_constants": {"about": "log₁₀ of rates in s⁻¹ over one saddle at one site, by harmonic transition-state theory. Each takes its method's energies, and r²SCAN+rVV10's quantum vibrations of the atoms that the zero-point terms cover, with those under 50 cm⁻¹ raised to that. The spread is that of the methods with dispersion. It isn't the whole error, since tunnelling, other paths, anharmonic motion and the other atoms' entropy are left out. None is given where a barrier is too low for the theory, or from a molecule that the method binds by under 3kT. They haven't been checked against measurements, and aren't rates of growth or etching.", "tables": [{"of": "From the gas over the saddle. It's for a free site and an ideal gas at 1 Torr, and holds while adsorbed molecules mostly desorb again. None is given where they would mostly fill the site.", "rates": [{"celsius": 25, "log10_per_second": {"r²SCAN+rVV10": -18.1, "CCSD(T) on a cluster": -23.2, "HSE06-D3(BJ)": -20.1, "rev-vdW-DF2": -18.4, "RPBE": -22.6, "ωB97M-V on a cluster": -21.1}, "spread_in_decades": 5.1}, {"celsius": 250, "log10_per_second": {"r²SCAN+rVV10": -9.3, "CCSD(T) on a cluster": -12.3, "HSE06-D3(BJ)": -10.5, "rev-vdW-DF2": -9.5, "RPBE": -11.9, "ωB97M-V on a cluster": -11.0}, "spread_in_decades": 3.0}, {"celsius": 600, "log10_per_second": {"r²SCAN+rVV10": -4.5, "CCSD(T) on a cluster": -6.3, "HSE06-D3(BJ)": -5.2, "rev-vdW-DF2": -4.6, "RPBE": -6.1, "ωB97M-V on a cluster": -5.5}, "spread_in_decades": 1.8}]}, {"of": "From the path's start over the saddle. The molecule can desorb instead, so this doesn't rank gases by how readily they react.", "rates": [{"celsius": 25, "log10_per_second": {"r²SCAN+rVV10": -12.7, "CCSD(T) on a cluster": -17.0, "HSE06-D3(BJ)": -14.4, "rev-vdW-DF2": -12.7, "RPBE": null, "ωB97M-V on a cluster": -15.2}, "spread_in_decades": 4.3}, {"celsius": 250, "log10_per_second": {"r²SCAN+rVV10": -2.9, "CCSD(T) on a cluster": null, "HSE06-D3(BJ)": -3.8, "rev-vdW-DF2": -2.9, "RPBE": null, "ωB97M-V on a cluster": -4.2}}]}, {"of": "Backwards from the path's end over the saddle. The molecule can desorb instead, so this doesn't rank gases by how readily they react.", "rates": [{"celsius": 25, "log10_per_second": {"r²SCAN+rVV10": -25.3, "CCSD(T) on a cluster": -29.4, "HSE06-D3(BJ)": -23.1, "rev-vdW-DF2": -22.7, "RPBE": null, "ωB97M-V on a cluster": -27.9}, "spread_in_decades": 6.7}, {"celsius": 250, "log10_per_second": {"r²SCAN+rVV10": -9.4, "CCSD(T) on a cluster": -11.8, "HSE06-D3(BJ)": -8.2, "rev-vdW-DF2": -8.0, "RPBE": null, "ωB97M-V on a cluster": -11.0}, "spread_in_decades": 3.8}, {"celsius": 600, "log10_per_second": {"r²SCAN+rVV10": null, "CCSD(T) on a cluster": -2.5, "HSE06-D3(BJ)": -0.3, "rev-vdW-DF2": null, "RPBE": null, "ωB97M-V on a cluster": -2.0}}]}]}, "notes": ["A separate search over sites and conformers found no product of this equation alone that lies more than 0.05 eV below this path's."], "states": {"about": "All of these are r²SCAN+rVV10's, unless a key names another method. An atom's number is its place in the cell, and a bonded neighbour is any atom within about 1.3 times the sum of the covalent radii, which at a saddle can be a mere contact. Energies count from the surface before the step, with any arriving gas far away. An imaginary wavenumber is from DFT's curvature along a direction that the optimiser's model gave, so its size is roughly a lower limit. Stiff vibrations are the harmonic ones above 1300 cm⁻¹, of the atoms around the reacting bonds alone. A slab's gap and edges are those of the whole thin slab at its k-points, surface states and underside included, so they aren't the material's own. Those points omit Γ, so they can overstate even the slab's gap, and serve only to compare states. Where a molecule has no bound empty level, its LUMO is a state of its box. The dipole is the whole cell's, and is positive where its positive end is on top. Bader's charges are left out where their basins were doubtful, and on a slab with covalent bonds between like atoms, where their signs can mislead. Hirshfeld's are on another scale, and are usually several times smaller. ", "in_order": [{"state": "the surface before the step", "is": "a minimum", "lengths_Å": {"Si72–Si46": 2.34}, "stiff_vibrations_per_cm": [2220], "bonded_neighbours_Å": {"Si46": "Si72 2.34, Si37 2.35, Si43 2.35, Si45 2.35", "Si72": "H73 1.48, Cl75 2.05, Cl74 2.05, Si46 2.34"}, "hirshfeld_charges_e": {"Si46": -0.01, "Si72": 0.26}, "gap_eV": {"r²SCAN+rVV10": 1.43, "HSE06-D3(BJ)": 1.85}, "band_edges_from_the_vacuum_eV": {"r²SCAN+rVV10": {"highest_filled": -5.32, "lowest_empty": -3.88}, "HSE06-D3(BJ)": {"highest_filled": -5.6, "lowest_empty": -3.74}}, "dipole_e_Å": -0.16}, {"state": "the arriving gas", "is": "a molecule of H₂O", "lengths_Å": {"O76–H77": 0.96}, "stiff_vibrations_per_cm": [1629, 3778, 3882], "bonded_neighbours_Å": {"O76": "H77 0.96, H78 0.96", "H77": "O76 0.96"}, "hirshfeld_charges_e": {"O76": -0.31, "H77": 0.15}, "homo_lumo_gap_eV": {"r²SCAN+rVV10": 7.19, "HSE06-D3(BJ)": 7.95}}, {"state": "the path's start", "is": "a minimum", "energy_eV": -0.22, "lengths_Å": {"Si72–O76": 4.28, "Si46–H77": 5.34, "O76–H77": 0.96, "Si72–Si46": 2.34}, "stiff_vibrations_per_cm": [1625, 2223, 3735, 3839], "bonded_neighbours_Å": {"Si46": "Si72 2.34, Si37 2.35, Si43 2.35, Si45 2.35", "Si72": "H73 1.48, Cl75 2.06, Cl74 2.07, Si46 2.34", "O76": "H77 0.96, H78 0.96", "H77": "O76 0.96"}, "hirshfeld_charges_e": {"Si46": -0.01, "Si72": 0.26, "O76": -0.29, "H77": 0.15}, "gap_eV": {"r²SCAN+rVV10": 1.43, "HSE06-D3(BJ)": 1.85}, "dipole_e_Å": -0.06}, {"state": "the saddle", "is": "a saddle", "energy_eV": 1.23, "lengths_Å": {"Si72–O76": 1.78, "Si46–H77": 2.06, "O76–H77": 1.06, "Si72–Si46": 2.98}, "angles_deg": {"H77–O76–Si72": 96, "Si46–Si72–O76": 73, "O76–H77–Si46": 145, "Si72–Si46–H77": 47}, "imaginary_wavenumber_per_cm": 384, "stiff_vibrations_per_cm": [2229, 2281, 3567], "bonded_neighbours_Å": {"Si46": "Si45 2.35, Si43 2.35, Si37 2.37", "Si72": "H73 1.46, O76 1.78, Cl74 2.02, Cl75 2.08", "O76": "H78 0.98, H77 1.06, Si72 1.78", "H77": "O76 1.06"}, "hirshfeld_charges_e": {"Si46": -0.08, "Si72": 0.36, "O76": -0.13, "H77": 0.09}, "gap_eV": {"r²SCAN+rVV10": 1.43, "HSE06-D3(BJ)": 1.85}, "dipole_e_Å": 0.1}, {"state": "the path's end", "is": "a minimum", "energy_eV": -0.96, "lengths_Å": {"Si72–O76": 1.62, "Si46–H77": 1.49, "O76–H77": 2.74, "Si72–Si46": 4.17}, "stiff_vibrations_per_cm": [2176, 2288, 3840], "bonded_neighbours_Å": {"Si46": "H77 1.49, Si45 2.34, Si37 2.34, Si43 2.35", "Si72": "H73 1.47, O76 1.62, Cl74 2.03, Cl75 2.04", "O76": "H78 0.96, Si72 1.62", "H77": "Si46 1.49"}, "hirshfeld_charges_e": {"Si46": 0.06, "Si72": 0.39, "O76": -0.28, "H77": -0.07}, "gap_eV": {"r²SCAN+rVV10": 1.43, "HSE06-D3(BJ)": 1.85}, "dipole_e_Å": -0.15}, {"state": "the surface after the step", "is": "a minimum", "lengths_Å": {"Si46–H77": 1.5}, "stiff_vibrations_per_cm": [2143], "bonded_neighbours_Å": {"Si46": "H77 1.50, Si45 2.35, Si37 2.35, Si43 2.35", "H77": "Si46 1.50"}, "hirshfeld_charges_e": {"Si46": 0.06, "H77": -0.07}, "gap_eV": {"r²SCAN+rVV10": 1.43, "HSE06-D3(BJ)": 1.85}, "band_edges_from_the_vacuum_eV": {"r²SCAN+rVV10": {"highest_filled": -5.05, "lowest_empty": -3.62}, "HSE06-D3(BJ)": {"highest_filled": -5.27, "lowest_empty": -3.42}}, "dipole_e_Å": 0.0}, {"state": "the leaving gas", "is": "a molecule of SiH₂OCl₂", "lengths_Å": {"Si72–O76": 1.62}, "stiff_vibrations_per_cm": [2317, 3840], "bonded_neighbours_Å": {"Si72": "H73 1.46, O76 1.62, Cl74 2.04, Cl75 2.04", "O76": "H78 0.96, Si72 1.62"}, "hirshfeld_charges_e": {"Si72": 0.41, "O76": -0.29}, "homo_lumo_gap_eV": {"r²SCAN+rVV10": 7.65, "HSE06-D3(BJ)": 8.12}}]}, "structures": {"about": "Positions in Å of the reacting groups and the atoms that hold them, with the vacuum along +z. The minima and saddles are r²SCAN+rVV10's. The slab is periodic in its plane, so two bonded atoms may be printed a cell apart.", "the path's start": "Si37 5.79 5.56 13.81; Si43 1.92 5.56 13.77; Si45 3.85 2.21 13.77; Si46 3.85 4.44 14.52; Si72 3.72 4.36 16.85; H73 2.55 3.62 17.37; Cl74 5.39 3.45 17.67; Cl75 3.63 6.25 17.68; O76 7.41 6.39 17.62; H77 6.87 7.06 18.07; H78 6.91 5.58 17.73", "the saddle": "Si37 5.72 5.51 13.74; Si43 1.96 5.53 13.78; Si45 3.85 2.24 13.80; Si46 3.83 4.43 14.67; Si72 3.23 4.86 17.56; H73 2.04 5.40 16.90; Cl74 3.30 2.88 17.98; Cl75 3.09 5.80 19.41; O76 4.88 5.47 17.27; H77 4.90 5.24 16.24; H78 5.11 6.39 17.49", "the path's end": "Si37 5.77 5.55 13.78; Si43 1.92 5.54 13.78; Si45 3.84 2.21 13.75; Si46 3.85 4.42 14.52; Si72 2.85 5.71 18.36; H73 1.79 5.40 17.39; Cl74 3.55 3.96 19.12; Cl75 2.02 6.84 19.85; O76 4.11 6.49 17.71; H77 3.87 4.36 16.01; H78 4.14 7.45 17.78"}, "run_times": ["relaxations with the learned potential PET-MAD and D3(BJ) (75 atoms): 35 s on 8 vCPUs (AMD EPYC).", "search for the step's paths with the learned potential PET-MAD and D3(BJ) (78 atoms): 1,554 s on 16 vCPUs (AMD EPYC).", "starts for a second search with the learned potential PET-MAD and D3(BJ) (78 atoms): 144 s on 8 vCPUs (Intel Xeon).", "searches for saddles and their ends with a learned potential, and not DFT (78 atoms): 48 s on one shared H100.", "single points on a second search's paths with the learned potential PET-MAD and D3(BJ) (78 atoms): 152 s on 4 vCPUs (AMD EPYC).", "search for the lowest product with the learned potential PET-MAD and D3(BJ) (78 atoms): 90 s on 16 vCPUs (AMD EPYC).", "first guesses at the step's saddles with the learned potential PET-MAD and D3(BJ) (78 atoms): 257 s on 16 vCPUs (AMD EPYC).", "relaxations with a learned potential, and not DFT (72 atoms): 14 s on one shared H100.", "checks of the proposed structures with the learned potential PET-MAD and D3(BJ) (78 atoms): 68 s on 8 vCPUs (AMD EPYC).", "single points of a molecule or a capped cluster in HSE06-D3(BJ), ωB97M-V, r²SCAN+rVV10, in a triple-zeta basis, in PySCF, 7 runs (3 to 20 atoms): 12 to 165 s each on 8 vCPUs (AMD EPYC).", "CCSD(T) of a molecule or a capped cluster in a triple-zeta basis, with MP2 in a quadruple-zeta one, in PySCF, 4 runs (17 to 20 atoms): 243 to 717 s each on 16 vCPUs (AMD EPYC).", "CCSD(T) of a molecule or a capped cluster in a triple-zeta basis, with MP2 in a quadruple-zeta one, in PySCF, 3 runs (3 to 14 atoms): 6 to 60 s each on 8 vCPUs (AMD EPYC)."]}